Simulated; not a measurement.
{"formula": "CuSO4·3H2O", "space_group": "Cc", "property": "magnetic ground state among collinear orders", "method": {"name": "r²SCAN+rVV10", "program": "dft", "known_error": "On insulators without a U in our tests, it told rightly whether a magnet has a net moment or is an antiferromagnet in 124 of 135, missed measured ordered moments by 0.4 μB on average, and gave an order to 9 of 22 that really have none. Its competing phases and elements may have used any of our builds. Put on one zero, their energies agreed within 0.13 meV per atom in nine of ten, but about one magnetic run in fifty ended in another state."}, "notes": ["The moments are spins alone, and a site's is that within a sphere whose radius is about 0.4 of its atom's shortest bond.", "A label such as O4 counts that element's sites, in the structure's order.", "Without a U, the gap in r²SCAN+rVV10 of a compound with moments on an open d shell can be several times too narrow."], "caution": "Some of these results are doubtful; see the notes after them.", "structure": {"cell": {"a": 5.454, "b": 12.974, "c": 7.325, "beta": 96.32}, "sites": [["Cu", "4a", 0, 0.1357, 0], ["H", "4a", 0.0864, 0.1012, 0.3508], ["H", "4a", 0.057, 0.3297, 0.5237], ["H", "4a", 0.1967, 0.3084, 0.7222], ["H", "4a", 0.2415, 0.1959, 0.2884], ["H", "4a", 0.3419, 0.0838, 0.7859], ["H", "4a", 0.3836, 0.0307, 0.9817], ["S", "4a", 0.2411, 0.3873, 0.0818], ["O", "4a", 0.0218, 0.448, 0.116], ["O", "4a", 0.177, 0.3053, 0.9458], ["O", "4a", 0.1747, 0.1284, 0.2504], ["O", "4a", 0.2109, 0.3027, 0.5889], ["O", "4a", 0.3126, 0.093, 0.9153], ["O", "4a", 0.3354, 0.333, 0.2566], ["O", "4a", 0.4331, 0.4553, 0.0205]], "relaxed_in": "r²SCAN+rVV10", "starting_structure": "a calculated one from the Materials Project"}, "values": {"magnetic_order": "ferromagnetic", "kind_of_order_is_decided_in_this_method": false, "net_moment_μB_per_formula_unit": 1.0, "magnetisation_T": 0.09, "site_moments_μB": {"Cu": 0.74, "O4": 0.03, "O6": 0.05}, "list_of_orders": [{"order": "spins opposed in half of the Cu–Cu pairs at 5.08 Å, half at 5.24 Å and all at 7.04 Å", "energy_meV_per_magnetic_atom": -0.2}, {"order": "spins opposed in half of the Cu–Cu pairs at 5.08 Å, half at 5.24 Å and none at 7.04 Å", "energy_meV_per_magnetic_atom": -0.2}, {"order": "spins opposed in half of the Cu–Cu pairs at 5.08 Å, all at 5.24 Å and half at 7.04 Å", "energy_meV_per_magnetic_atom": -0.2}, {"order": "spins opposed in half of the Cu–Cu pairs at 5.08 Å, none at 5.24 Å and half at 7.04 Å", "energy_meV_per_magnetic_atom": -0.1}, {"order": "parallel spins", "energy_meV_per_magnetic_atom": 0}, {"order": "spins opposed in all of the Cu–Cu pairs at 5.08 Å, none at 5.24 Å and all at 7.04 Å", "energy_meV_per_magnetic_atom": 0.0}]}, "ground_state": {"method": "r²SCAN+rVV10", "program": "dft", "energy_above_hull_meV_per_atom": 0}, "notes_on_the_results": {"notes": ["By their coarse meshes of k-points, the list's energies can be several meV off.", "The lowest orders that were compared lie within 1 meV per magnetic atom of each other, so in this method the crystal would order only below about 10 K, if at all, unless other pairs of spins couple more strongly.", "The magnetic order is undecided, since the lowest states are too close to rank with confidence. One of them has opposed spins and no net moment, and the values are for another.", "No state is clearly lower than this one, of those found from 11 collinear starts. The list's distances and energies, per Cu, are from rougher runs with fewer k-points, on the structure relaxed from parallel spins. With the full k-points, and relaxed only where that promised a gain, the best other state lies 0.2 meV per Cu lower. That is so slight that parallel spins are shown by convention. The gap depends on the order: in r²SCAN+rVV10 and on the same k-points, another state, with opposed spins and no net moment, has a gap that is 0.16 eV wider. The list leaves out further states, from +0.1 up."]}}